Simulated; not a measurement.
{"formula": "Cd4TeSeS2", "space_group": "I-42m", "property": "point defect", "of": {"defect": "F on S's site"}, "method": {"name": "HSE06 supercell at one k-point, with the atoms held where r²SCAN+rVV10 left them after a search in PBEsol, and corrected for its size", "program": "VASP 6.6.1, with our DFT code for the band gap and the permittivities, and pydefect 0.10.1 for the correction", "known_error": "Twenty donors' levels were 0.13 eV from measured ones on average, but the eight deeper than 0.1 eV were 0.3 off and the worst 1.2."}, "notes": ["Charges from +1 to −1 were calculated, in a supercell of 48 atoms whose images lie 11.4 Å apart. There, at one mean-value k-point, away from Γ, VASP relaxed eleven defect structures with PBEsol, and then, with r²SCAN+rVV10, the best at each charge that the defect held. A relaxation stops, often at its first step in the second functional, once it is predicted to gain under 4 meV more in the first or 8 meV in the second, and that gain is counted. One that runs out of steps may have up to 50 meV left. The size correction (after Kumagai and Oba) uses a static permittivity of 9.8.", "Only the nearest neighbours are listed, so longer bonds may be left out.", "A shallow level's depth isn't the hybrid's own, since the model takes its mass and permittivity from the study in r²SCAN.", "The remaining notes are on the crystal's structure and ground state.", "Without spin–orbit coupling, a narrow gap in r²SCAN+rVV10 of a compound of Sb, Te, Hg or Tl can be too wide as well as too narrow.", "With spin–orbit coupling a gap in r²SCAN+rVV10 is usually too narrow, so it needn't be nearer the real one than the gap without."], "values": {"host_band_gap_eV": 1.59, "stable_charges": [1, 0], "transition_levels": [{"charges": "+1/0", "above_valence_band_eV": 1.57, "below_conduction_band_eV": 0.02, "kind": "shallow donor"}]}, "structure": {"cell": {"a": 6.09, "c": 12.104}, "sites": [["Cd", "8i", 0.2392, 0.2392, 0.3644], ["Te", "2a", 0, 0, 0], ["Se", "2b", 0, 0, 0.5], ["S", "4d", 0, 0.5, 0.25]], "relaxed_in": "r²SCAN+rVV10", "starting_structure": "a calculated one from the Alexandria database"}, "ground_state": {"method": "r²SCAN+rVV10", "program": "our DFT code", "energy_above_hull_meV_per_atom": 24, "magnetic_order": "none"}, "notes_on_the_results": {"notes": ["VASP then ran HSE06 on three of the defect's structures and on the perfect cell, with the atoms held. Those are the states that were stable in r²SCAN or might become so, and the hybrid hasn't tested any other charge. The valence-band top is the perfect cell's highest level, moved by r²SCAN's step from its k-point to the true top, and the gap of 1.6 eV is HSE06's by our DFT code. These values leave out spin–orbit coupling, which narrows the ground state's gap by 0.14 eV.", "As the Fermi level rises through the gap, the defect's charge goes from +1 to 0. (+1/0) is shallow: no deeper state of its electron was found, and a hydrogen-like model with a calculated band mass of 0.13 free-electron masses binds it by roughly 0.019 eV. No negative state was found to be stable in the gap (though the crossing (+1/−1) lies only 0.10 eV inside the conduction band).", "Counting from the valence-band top, the study from r²SCAN+rVV10's energies, in the same gap, has (+1/−1) at 1.49 eV.", "At a charge of +1, it has 3 Cd at 2.31 to 2.43 Å, where S had 4 Cd at 2.56 Å (of which 1 Cd is now 4.01 Å away), and lies 0.6 Å off the site, and one Cd atom has moved 0.8 Å away from the defect's site."]}, "run_times": {"this_property": ["Our DFT code, r²SCAN single point, 2 runs (8 atoms): 6 s (75 k-points) and 24 s (200 k-points) on 4 vCPUs.", "Our DFT code, r²SCAN single point with band energies, 3 runs (8 atoms, 75 k-points): from 10 s (bands at 4 k-points) to 15 s (bands at 3 k-points) on 4 vCPUs (Intel Xeon), summing to 36 s.", "Our DFT code, HSE06 single point (8 atoms, 75 k-points): 44 s on 16 vCPUs (AMD EPYC).", "Our DFT code, r²SCAN DFPT Γ-point phonons, permittivity and Born charges with their ground state (8 atoms, 5×5×5 k-mesh, 8×8×8 k-mesh for the density and further k-points of its own for the field's response): 2.3 min on 16 vCPUs (AMD EPYC).", "pydefect, finite-size charge corrections, 11 runs: 2 to 4 s each on 4 vCPUs, summing to 30 s.", "Its runs, timed or not, include those on the perfect crystal, and the semilocal search for the defect's structures."]}}